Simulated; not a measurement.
{"formula": "AlOF", "space_group": "Pnma", "property": "phonon spectrum", "method": {"name": "harmonic phonons by finite displacements in r²SCAN", "program": "The DFT code for the forces and phonopy 4.13 for the interpolation, with our own scripts for the force constants and sums", "known_error": "In our tests of r²SCAN on insulators without moments, the highest optical frequency at Γ, without any longitudinal shift, was typically 1.3% from the measured one (91 crystals) and the entropy at 298 K 1.2% (62), with nine in ten within about 6 and 4%, but one soft polar mode was 30% too low."}, "notes": ["The force constants are from frozen waves at 8 distinct wavevectors, on a superlattice that is at least 9 Å across.", "The LO–TO splitting is from Born charges and ε∞ found by perturbation theory with r²SCAN.", "The optical frequencies at Γ are without the shift of the longitudinal modes.", "On a superlattice under 10 Å across the displacements may be off by 5% or more, since it has few of the long waves on which they rest.", "The sums over the modes are given whether or not the crystal survives to each temperature, and leave out anharmonicity and thermal expansion.", "An instability between the calculated wavevectors could be missed, as could a weak one to a uniform strain.", "The Debye temperature is that of a Debye spectrum with the same mean frequency, and can lie far from the usual one, which rests on the sound waves.", "The dispersion's lines are in the reciprocal axes of the conventional cell, and run from Γ up to the wave that doubles the primitive cell. A point with * is interpolated, which is least sure for the lowest branches, and can make a real mode imaginary. At ζ = 0 the longitudinal modes have their shift for that direction. On a superlattice under 10 Å across, a low mode with * can be off by half or more, as one was in our test of HfVGe. Only the lowest and the highest modes are listed, and … stands for the rest.", "Wavevectors q are in the reciprocal axes of the conventional cell.", "The remaining notes are on the crystal's structure and ground state.", "The gap in r²SCAN is typically 20 to 30% too narrow, by our tests."], "values": {"has_imaginary_modes": false, "highest_frequency_cm-1": 948, "optical_frequencies_at_gamma_cm-1": [112, 120, 136, 151, 152, 155, 160, 176, 176, 176, 178, 210, 218, 218, 224, 227, 229, 231, 243, 244, 249, 251, 256, 260, 272, 274, 274, 281, 282, 282, 283, 287, 287, 297, 305, 319, 323, 334, 336, 346, 347, 356, 360, 364, 367, 374, 378, 385, 390, 407, 415, 421, 434, 445, 448, 452, 459, 461, 469, 486, 493, 503, 507, 510, 521, 529, 533, 539, 541, 542, 553, 564, 567, 567, 570, 572, 585, 590, 603, 604, 605, 635, 644, 645, 650, 657, 670, 674, 690, 707, 722, 734, 754, 784, 791, 796, 799, 825, 846, 873, 880, 900, 913, 925, 943], "highest_longitudinal_frequency_at_gamma_cm-1": 944, "frequencies_at_zone_boundary_cm-1": {"q = (0, 1/2, 0)": [70, 70, 93, 93, 132, 132, 145, 145, 148, 148, 179, 179, 187, 187, 200, 200, 208, 208, 231, 231, 238, 238, 249, 249, 262, 262, 269, 269, 272, 272, 284, 284, 284, 284, 294, 294, 312, 312, 316, 316, 334, 334, 351, 351, 356, 356, 376, 376, 399, 399, 405, 405, 409, 409, 418, 418, 422, 422, 438, 438, 472, 472, 488, 488, 490, 490, 519, 519, 534, 534, 537, 537, 559, 559, 574, 574, 574, 574, 582, 582, 603, 603, 611, 611, 617, 617, 668, 668, 678, 678, 681, 681, 712, 712, 737, 737, 788, 788, 818, 818, 857, 857, 889, 889, 921, 921, 944, 944], "q = (1/2, 0, 0)": [82, 82, 87, 87, 139, 139, 152, 152, 156, 156, 168, 168, 179, 179, 187, 187, 202, 202, 224, 224, 233, 233, 246, 246, 259, 259, 266, 266, 267, 267, 280, 280, 298, 298, 303, 303, 308, 308, 321, 321, 336, 336, 344, 344, 354, 354, 375, 375, 380, 380, 392, 392, 414, 414, 419, 419, 438, 438, 461, 461, 471, 471, 498, 498, 502, 502, 512, 512, 523, 523, 537, 537, 550, 550, 561, 561, 576, 576, 585, 585, 616, 616, 621, 621, 631, 631, 652, 652, 656, 656, 682, 682, 732, 732, 761, 761, 798, 798, 802, 802, 840, 840, 903, 903, 915, 915, 934, 934], "q = (1/2, 1/2, 0)": [105, 105, 105, 105, 136, 136, 136, 136, 157, 157, 157, 157, 195, 195, 195, 195, 213, 213, 213, 213, 230, 230, 230, 230, 258, 258, 258, 258, 278, 278, 278, 278, 303, 303, 303, 303, 321, 321, 321, 321, 338, 338, 338, 338, 381, 381, 381, 381, 393, 393, 393, 393, 411, 411, 411, 411, 428, 428, 428, 428, 464, 464, 464, 464, 520, 520, 520, 520, 538, 538, 538, 538, 561, 561, 561, 561, 584, 584, 584, 584, 603, 603, 603, 603, 643, 643, 643, 643, 692, 692, 692, 692, 720, 720, 720, 720, 802, 802, 802, 802, 872, 872, 872, 872, 932, 932, 932, 932], "q = (1/2, 0, 1/2)": [113, 113, 138, 138, 145, 145, 164, 164, 175, 175, 189, 189, 196, 196, 208, 208, 211, 211, 218, 218, 225, 225, 240, 240, 245, 245, 249, 249, 252, 252, 279, 279, 284, 284, 292, 292, 304, 304, 306, 306, 339, 339, 342, 342, 347, 347, 364, 364, 374, 374, 394, 394, 401, 401, 405, 405, 429, 429, 433, 433, 493, 493, 506, 506, 523, 523, 536, 536, 545, 545, 547, 547, 550, 550, 588, 588, 589, 589, 593, 593, 624, 624, 627, 627, 630, 630, 636, 636, 654, 654, 706, 706, 711, 711, 711, 711, 799, 799, 810, 810, 823, 823, 853, 853, 922, 922, 928, 928], "q = (1/2, 1/2, 1/2)": [119, 119, 119, 119, 163, 163, 163, 163, 182, 182, 182, 182, 195, 195, 195, 195, 221, 221, 221, 221, 236, 236, 236, 236, 254, 254, 254, 254, 271, 271, 271, 271, 283, 283, 283, 283, 308, 308, 308, 308, 338, 338, 338, 338, 350, 350, 350, 350, 364, 364, 364, 364, 414, 414, 414, 414, 445, 445, 445, 445, 484, 484, 484, 484, 520, 520, 520, 520, 551, 551, 551, 551, 565, 565, 565, 565, 592, 592, 592, 592, 629, 629, 629, 629, 642, 642, 642, 642, 687, 687, 687, 687, 707, 707, 707, 707, 808, 808, 808, 808, 828, 828, 828, 828, 928, 928, 928, 928], "q = (0, 1/2, 1/2)": [123, 123, 130, 130, 153, 153, 163, 163, 177, 177, 189, 189, 196, 196, 197, 197, 222, 222, 227, 227, 241, 241, 244, 244, 246, 246, 251, 251, 258, 258, 276, 276, 277, 277, 284, 284, 287, 287, 294, 294, 335, 335, 349, 349, 360, 360, 364, 364, 382, 382, 385, 385, 398, 398, 423, 423, 431, 431, 439, 439, 466, 466, 478, 478, 523, 523, 528, 528, 544, 544, 557, 557, 562, 562, 563, 563, 602, 602, 603, 603, 618, 618, 635, 635, 638, 638, 641, 641, 679, 679, 697, 697, 708, 708, 715, 715, 804, 804, 807, 807, 822, 822, 832, 832, 917, 917, 940, 940], "q = (0, 0, 1/2)": [123, 123, 149, 149, 158, 158, 163, 163, 173, 173, 185, 185, 189, 189, 204, 204, 211, 211, 226, 226, 230, 230, 236, 236, 241, 241, 248, 248, 256, 256, 265, 265, 273, 273, 278, 278, 299, 299, 310, 310, 315, 315, 359, 359, 360, 360, 372, 372, 395, 395, 396, 396, 404, 404, 416, 416, 433, 433, 444, 444, 474, 474, 488, 488, 491, 491, 540, 540, 540, 540, 550, 550, 558, 558, 584, 584, 596, 596, 606, 606, 614, 614, 620, 620, 642, 642, 646, 646, 667, 667, 684, 684, 718, 718, 724, 724, 799, 799, 800, 800, 825, 825, 849, 849, 922, 922, 930, 930]}, "dispersion_cm-1": {"(ζ, 0, 0)": {"ζ = 0": [0, 0, 0, 112, 120, 136, 151, 152, 155, 160, 176, 176, 176, 178, 210, 218, 218, "…", 900, 913, 923, 925, 943], "ζ = 1/4*": [44, 45, 75, 116, 119, 125, 150, 153, 157, 158, 167, 173, 177, 180, 206, "…", 903, 913, 921, 928, 940], "ζ = 1/2": [82, 82, 87, 87, 139, 139, 152, 152, 156, 156, 168, 168, 179, 179, 187, 187, 202, 202, 224, 224, 233, 233, 246, 246, 259, 259, 266, 266, 267, 267, "…", 802, 802, 840, 840, 903, 903, 915, 915, 934, 934]}, "(0, ζ, 0)": {"ζ = 0": [0, 0, 0, 112, 120, 136, 151, 152, 160, 160, 176, 176, 178, 186, 210, 218, 218, "…", 900, 913, 925, 943, 944], "ζ = 1/4*": [33, 48, 75, 100, 123, 141, 142, 146, 149, 166, 171, 180, 181, 182, 214, "…", 897, 915, 925, 943, 944], "ζ = 1/2": [70, 70, 93, 93, 132, 132, 145, 145, 148, 148, 179, 179, 187, 187, 200, 200, 208, 208, 231, 231, 238, 238, 249, 249, 262, 262, 269, 269, 272, 272, "…", 818, 818, 857, 857, 889, 889, 921, 921, 943, 943]}, "(0, 0, ζ)": {"ζ = 0": [0, 0, 0, 112, 120, 136, 151, 152, 155, 163, 176, 176, 176, 178, 210, 218, 218, "…", 900, 913, 923, 925, 943], "ζ = 1/4*": [56, 83, 116, 136, 138, 147, 151, 157, 170, 179, 181, 181, 186, 190, 206, "…", 877, 922, 927, 928, 934], "ζ = 1/2": [123, 123, 149, 149, 158, 158, 163, 163, 173, 173, 185, 185, 189, 189, 204, 204, 211, 211, 226, 226, 230, 230, 236, 236, 241, 241, 248, 248, 255, 255, "…", 800, 800, 825, 825, 849, 849, 922, 922, 930, 930]}}, "density_of_states": {"bin_width_cm-1": 50, "percent_of_modes": [0, 1, 5, 8, 9, 10, 7, 8, 7, 4, 7, 8, 7, 4, 4, 2, 4, 2, 4]}, "mean_frequency_cm-1": 447, "mean_frequency_by_element_cm-1": {"Al": 455, "O": 547, "F": 339}, "debye_temperature_of_the_mean_frequency_K": 858, "widest_gap_cm-1": 14, "branch_groups": [{"branches": 96, "range_cm-1": [0, 770], "kinetic_energy_percent": {"F": 37, "Al": 34, "O": 28}}, {"branches": 8, "range_cm-1": [784, 904], "kinetic_energy_percent": {"O": 72, "Al": 26}}, {"branches": 4, "range_cm-1": [913, 948], "kinetic_energy_percent": {"O": 76, "Al": 22}}], "zero_point_energy_meV_per_atom": 83.2, "vibrational_free_energy_meV_per_atom": {"50 K": 83, "100 K": 82, "200 K": 77, "298 K": 66, "600 K": -2, "1000 K": -146}, "vibrational_entropy_J_per_K_mol_atoms": {"50 K": 0.4, "100 K": 2.4, "200 K": 8.3, "298 K": 14.2, "600 K": 28.2, "1000 K": 40.0}, "isochoric_heat_capacity_J_per_K_mol_atoms": {"50 K": 1.2, "100 K": 5.1, "200 K": 12.4, "298 K": 17.0, "600 K": 22.3, "1000 K": 23.9}, "isochoric_specific_heat_at_298_K_J_per_g_K": 0.823, "mean_on_site_force_constant_N_per_m": {"Al": 398, "O": 336, "F": 160}, "rms_displacement_along_one_axis_at_298_K_Å": {"Al": 0.066, "O": 0.071, "F": 0.088}, "rms_displacement_along_one_axis_at_0_K_Å": {"Al": 0.043, "O": 0.051, "F": 0.058}, "rms_displacement_by_axis_at_298_K_Å": {"Al": {"a": 0.062, "b": 0.067, "c": 0.069}, "O": {"a": 0.067, "b": 0.069, "c": 0.078}, "F": {"a": 0.086, "b": 0.093, "c": 0.083}}}, "structure": {"cell": {"a": 8.994, "b": 8.518, "c": 4.834}, "sites": [["Al", "4c", 0.0735, 0.25, 0.1205], ["Al", "8d", 0.1329, 0.573, 0.4397], ["O", "4c", 0.2644, 0.25, 0.0423], ["O", "8d", 0.0155, 0.0849, 0.3013], ["F", "4c", 0.4781, 0.25, 0.7034], ["F", "8d", 0.2472, 0.5588, 0.1272]], "relaxed_in": "r²SCAN", "starting_structure": "a calculated one from the Materials Project"}, "ground_state": {"method": "r²SCAN", "program": "dft", "energy_above_hull_meV_per_atom": 35, "magnetic_order": "none"}, "notes_on_the_results": {"notes": ["The zone's boundary is listed only where a wave doubles the cell. The softest mode there has 46% of its kinetic energy on Al, 32% on F and 22% on O, and moves the atoms mostly along c."]}, "run_times": {"this_property": ["r²SCAN single point (36 atoms, 32 k-points): 21 s on 4 vCPUs (AMD EPYC).", "r²SCAN single point, 131 runs: from 5 s (36 atoms, 32 k-points) to 24 s (72 atoms, 16 k-points) on 16 vCPUs, summing to 33 min.", "r²SCAN DFPT permittivity and Born charges with their ground state (36 atoms, 24 k-points, further k-points of its own for the field's response): 4 s on one H100 GPU.", "phonopy, phonon spectrum and thermal properties from given force constants (36 atoms): 7 s on 4 vCPUs (AMD EPYC).", "phonopy, phonon density of states from given force constants (36 atoms): 3 s on 4 vCPUs (AMD EPYC).", "phonopy, phonon dispersion from given force constants (36 atoms): 2 s on 4 vCPUs (AMD EPYC).", "Together these used 8.9 vCPU-hours and 4 s of an H100."]}}